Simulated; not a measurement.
{"formula": "WMo2Cr", "space_group": "P4mm", "property": "optical response and colour of a metal", "method": {"name": "r²SCAN", "program": "dft", "known_error": "In our tests on 21 metals, its reflectance near 633 nm missed the measured one by 4 percentage points in the median, but by 19 to 28 in copper, TiN and AuAl₂, and in an earlier test by 38 in VN."}, "notes": ["The spectrum is that of independent particles, without local fields or spin–orbit coupling. The free electrons' damping isn't calculated, but taken as 0.1 eV. The transitions between bands are smeared by 0.1 eV, and their lifetimes, which would smooth peaks and dips, are left out.", "A reflectance is a flat surface's at normal incidence, and the colour is that of its mirror reflection in daylight. They and ε are means over polarisations. The film is free-standing and has that mean ε, and the sunlight is AM1.5G. The sphere is far smaller than the wavelength, and a value for a range is a mean over photon energy.", "These are the figures of the magnetic order that is given, and can change much with that order. The plasma energy and colour can be far off if the moments are false.", "The lowest plasmon is taken as the first energy at which ε₁ rises through zero with an ε₂ under 2, or under 5 if that zero is sharp. The strongest peak of energy loss can lie far higher. Over 8 eV ε₁ often grazes zero, so the plasmon can be many eV wide, and another zero could have counted. Its energy hasn't been tested against measurement.", "The remaining notes are on the crystal's structure and ground state.", "r²SCAN puts the magnetic metals Cr, Fe and Co too low in energy beside many of their compounds, so one that has been made can seem unstable, most of all where that element is among its competing phases."], "caution": "The crystal's structure or ground state is in some doubt; see the notes after the results.", "structure": {"cell": {"a": 3.088, "c": 6.168}, "sites": [["W", "1a", 0, 0, 0], ["Mo", "1a", 0, 0, 0.483], ["Mo", "1b", 0.5, 0.5, 0.7393], ["Cr", "1b", 0.5, 0.5, 0.2406]], "relaxed_in": "r²SCAN", "starting_structure": "a calculated one from the Alexandria database"}, "values": {"unscreened_plasma_energy_of_free_electrons_eV": 6.1, "least_unscreened_plasma_energy_over_polarisations_eV": 5.91, "polarisation_of_plasmon_and_onset": "none, as they are those of the mean ε", "lowest_plasmon_eV": 11.49, "interband_onset_eV": null, "reflectance_percent": {"450 nm": 59, "550 nm": 60, "633 nm": 58, "650 nm": 58}, "permittivity_at_633_nm": {"ε1": 5.6, "ε2": 31}, "interband_ε2": {"0.5 eV": 47, "0.75 eV": 88, "1 eV": 50, "1.25 eV": 35, "1.5 eV": 30, "2 eV": 31, "3 eV": 23, "5 eV": 19}, "colour_CIELAB": {"L*": 82, "a*": -1, "b*": 0, "C*": 1}, "sunlight_absorbed_by_an_opaque_piece_percent": 35, "daylight_through_a_10_nm_film_percent": 13, "width_of_hyperbolic_range_eV": 0.0, "absorption_of_a_small_sphere_in_water_um2_per_um3": {"400 to 700 nm": 9.0, "700 to 1350 nm": 4.0}, "mean_interband_ε2_from_800_to_2500_nm": 51}, "ground_state": {"method": "r²SCAN", "program": "dft", "energy_above_hull_meV_per_atom": 119, "magnetic_order": "ferromagnetic", "kind_of_order_is_decided_in_this_method": false}, "notes_on_the_results": {"notes": ["The free electrons' plasma energy is 6.10 eV (6.2 across c and 5.9 along c). The mean ε₁ first rises through zero at 1.68 eV, but with an ε₂ of 28 that is too damped to count as a plasmon. The lowest zero that is sharp, or has little loss, is the plasmon at 11.49 eV.", "Up to 8 eV, the mean ε₂ of the transitions between bands has a local peak of 90 at 0.8 eV. It is already over 1 at 0.3 eV, the lowest energy that is looked at, so no onset is given. A clear window, in which it stays under 1 just above the plasmon, is looked for only where the plasmon lies under 5 eV.", "The absorption of a small sphere of it in water has no strong, clear peak between 0.5 and 5 eV, but rises to 24 μm² per μm³ by 5 eV. The sphere's plasmon needs ε₁ near −3.5 and a small ε₂.", "From 3.40 eV to 3.63 eV, ε₁ is negative for one polarisation and positive for another, and that is the widest of several such stretches. But to count as hyperbolic it has to be larger in size than ε₂ in both, and no such range is 0.05 eV wide. Within that stretch it comes nearest at 3.52 eV, where ε is −0.72 + 23i across c and 0.73 + 23i along c.", "The remaining notes are on the crystal's structure and ground state.", "The magnetic order is undecided, since the lowest states are too close to rank with confidence. DFT often gives a metal weak moments that the real one lacks, so this one's may not be real."]}, "run_times": {"this_property": ["r²SCAN single point with independent-particle optics (4 atoms, 3,584 k-points, 1,792-point k-mesh for the optics, 69 bands, k·p interpolation between the k-points, spin-polarised): 3.3 min on 4 vCPUs (Intel Xeon)."]}}